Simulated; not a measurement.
{"formula": "Mo3Se2S4", "space_group": "P-6m2", "property": "orbital make-up of the electronic states", "method": {"name": "r²SCAN+rVV10, with Löwdin's projections of the states", "program": "our DFT code", "known_error": "In our tests on 61 crystals, our DFT code and VASP agreed within 0.05 eV on a centre and 1 point on a share nine times in ten, but another choice of orbitals often changes a share by 10 to 60% of itself, and typically moves a centre by 0.1 eV, or by 0.3 for an early metal's d and 0.7 for a metal's p."}, "notes": ["Our DFT code projects the states on free atoms' orbitals, made orthogonal by Löwdin's method, and our own script averages over energy, so counts and shares are approximate.", "A shell's centre is the mean energy of the middle 80% of its filled states, over all its element's atoms, and its marks are the means around their 10% and 90% points. Its count includes its share of the bonds, so a formally empty shell has one too.", "Energies are from the valence-band top, and states are counted down to −17 eV. A shell may have gaps between its marks, so its centre is a mean and needn't be a level. Weight in a distant band can pull a mark far out, and the centre too.", "The shares of the highest filled and the lowest empty state are means over any states that are degenerate with them. Those within 0.3 eV can differ, since a flatter band nearby can outweigh that state.", "The rest of the states lies in shells that aren't named, such as most elements' outer s, or in no orbital, as between the atoms. Most metals' empty p shells aren't projected on, so their neighbours' counts and shares take in part of that weight.", "These states are calculated without spin–orbit coupling, which would split Se 4p."], "caution": "The crystal's structure or ground state is in some doubt; see the notes after the results.", "structure": {"cell": {"a": 3.214, "c": 19.584}, "sites": [["Mo", "1a", 0, 0, 0], ["Mo", "2h", "1/3", "2/3", 0.3269], ["Se", "2h", "1/3", "2/3", 0.0863], ["S", "2g", 0, 0, 0.2481], ["S", "2g", 0, 0, 0.4057]], "relaxed_in": "r²SCAN+rVV10", "starting_structure": "a calculated one from the Alexandria database"}, "values": {"filled_shells": {"Mo 4d": {"electrons_per_atom": 5.2, "centre_eV": -3.38, "lower_mark_eV": null, "upper_mark_eV": -1.0}, "Se 4p": {"electrons_per_atom": 4.2, "centre_eV": -3.29, "lower_mark_eV": -5.6, "upper_mark_eV": -1.0}, "S 3p": {"electrons_per_atom": 4.3, "centre_eV": -3.93, "lower_mark_eV": -6.2, "upper_mark_eV": -1.8}}, "shares_within_0.3_eV_of_the_valence_band_top_percent": {"Mo 4d": 70, "Se 4p": 18, "S 3p": 8, "the rest": 4}, "shares_within_0.3_eV_of_the_conduction_band_bottom_percent": {"Mo 4d": 79, "S 3p": 15, "Se 4p": 1, "the rest": 6}, "shares_of_the_highest_filled_state_percent": {"Mo 4d": 60, "S 3p": 20, "Se 4p": 14, "the rest": 6}, "shares_of_the_lowest_empty_state_percent": {"Mo 4d": 81, "S 3p": 12, "the rest": 7}}, "ground_state": {"method": "r²SCAN+rVV10", "program": "our DFT code", "energy_above_hull_meV_per_atom": 20, "magnetic_order": "none"}, "notes_on_the_results": {"notes": ["Part of Mo 4d lies far down, among the s bands, which pull its lower mark down to −8.4 eV, so that isn't given as a value.", "The remaining notes are on the crystal's structure and ground state.", "At its size, the gap in r²SCAN+rVV10 is typically 20 to 40% too narrow, by our tests, and can be under half the real one."]}, "run_times": {"this_property": ["Our DFT code, r²SCAN+rVV10 single point with density of states (9 atoms, 363 k-points, 1,200-point k-mesh for the density of states): 18 s on 16 vCPUs (AMD EPYC)."]}}